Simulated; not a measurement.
{"formula": "Mg3Ga2S6", "space_group": "R3", "property": "Seebeck coefficient against doping and temperature", "of": {"carriers": "electrons"}, "method": {"name": "Boltzmann equation at a constant relaxation time, on r²SCAN's bands with spin–orbit coupling", "program": "The DFT code and BoltzTraP2 26.3.1", "known_error": "In our only tests with gaps over 1 eV in r²SCAN, on three oxides and TiCoSb, whose gaps reach 2.2 eV, it fell short of all 14 measured coefficients, typically by a third."}, "notes": ["BoltzTraP2 interpolated the bands from 119 k-points that symmetry leaves distinct, and misses further points near the edges by about 1 meV.", "Each mass is that of one parabolic band with as many electrons and the same conductivity or Seebeck coefficient.", "The values without an axis are for grains of all orientations side by side.", "While one sign of carrier conducts, the coefficient depends on how the relaxation time changes with energy, and not on its length. The second set of values has scattering in proportion to the density of states, which in doped crystals missed measurements by more, nearly always falling short, and sometimes had the wrong sign.", "The highest power factor is sought among the dopings of 10¹⁷ to 10²¹ per cm³ that give the coefficient the carriers' own sign, and leave the Fermi level within 0.5 eV of the gap.", "Doping only moves the Fermi level in the static crystal's bands, which is crude at 10²¹ per cm³. Phonon drag and polarons are left out, and whether the crystal can be so doped or so heated isn't calculated.", "The remaining notes are on the crystal's structure and ground state.", "The gap in r²SCAN is typically 20 to 30% too narrow, by our tests."], "caution": "Some of these results are doubtful; see the notes after them.", "structure": {"cell": {"a": 6.847, "c": 18.776}, "sites": [["Mg", "9b", 0.0048, 0.3163, 0], ["Ga", "3a", 0, 0, 0.1697], ["Ga", "3a", 0, 0, 0.5062], ["S", "3a", 0, 0, 0.2916], ["S", "3a", 0, 0, 0.6289], ["S", "3a", 0, 0, 0.9505], ["S", "9b", 0.0366, 0.3352, 0.1314]], "relaxed_in": "r²SCAN", "starting_structure": "a calculated one, made by putting other elements into a structure from the Materials Project or the Crystallography Open Database and relaxing it with the learned potential PET-OMat"}, "values": {"net_doping_per_cm3": [1e+18, 1e+19, 1e+20, 1e+21], "seebeck_coefficient_microvolt_per_K": {"300 K": [-368, -182, -55, null], "600 K": [-461, -267, -105, null], "900 K": [-518, -322, -146, null]}, "seebeck_coefficient_with_scattering_by_density_of_states_microvolt_per_K": {"300 K": [-314, -135, -24, null], "600 K": [-403, -211, -55, null], "900 K": [-455, -259, -84, null]}, "seebeck_coefficient_by_axis_microvolt_per_K": {"a": {"300 K": [-369, -182, -55, null], "600 K": [-462, -268, -105, null], "900 K": [-518, -322, -146, null]}, "c": {"300 K": [-368, -181, -55, null], "600 K": [-460, -267, -105, null], "900 K": [-518, -322, -146, null]}}, "conductivity_over_relaxation_time_1e18_per_ohm_m_s": {"300 K": [0.07, 0.69, 5.8, null], "600 K": [0.064, 0.63, 5.5, null], "900 K": [0.057, 0.56, 5.0, null]}, "conductivity_over_relaxation_time_by_axis_1e18_per_ohm_m_s": {"a": {"300 K": [0.072, 0.7, 6.0, null], "600 K": [0.066, 0.65, 5.6, null], "900 K": [0.059, 0.58, 5.1, null]}, "c": {"300 K": [0.067, 0.66, 5.5, null], "600 K": [0.061, 0.6, 5.1, null], "900 K": [0.054, 0.53, 4.7, null]}}, "fermi_level_above_the_conduction_band_bottom_eV": {"300 K": [-0.04, 0.03, 0.18, null], "600 K": [-0.15, -0.02, 0.17, null], "900 K": [-0.28, -0.09, 0.14, null]}, "conductivity_mass_in_electron_masses": {"300 K": [0.4, 0.41, 0.49, null], "600 K": [0.44, 0.45, 0.52, null], "900 K": [0.49, 0.5, 0.56, null]}, "seebeck_mass_in_electron_masses": {"300 K": [0.38, 0.38, 0.4, null], "600 K": [0.39, 0.39, 0.41, null], "900 K": [0.4, 0.41, 0.42, null]}, "highest_power_factor_over_relaxation_time_1e10_W_per_m_K2_s": {"300 K": 2.4, "600 K": 6.3, "900 K": 11}, "doping_at_that_power_factor_per_cm3": {"300 K": 2e+19, "600 K": 5e+19, "900 K": 1e+20}, "seebeck_coefficient_at_that_power_factor_microvolt_per_K": {"300 K": -136, "600 K": -144, "900 K": -148}, "gap_of_these_bands_eV": 2.57}, "ground_state": {"method": "r²SCAN", "program": "dft", "energy_above_hull_meV_per_atom": 54, "magnetic_order": "none"}, "notes_on_the_results": {"notes": ["The bands have a gap of 2.57 eV, against a gap of 2.57 eV without spin–orbit coupling.", "Within 0.3 eV of their bottom, the conduction bands have minima at Γ (one valley).", "A null Seebeck coefficient at one doping is where the Fermi level would lie over 0.5 eV beyond the gap, which wasn't calculated."]}, "run_times": {"this_property": ["r²SCAN+SOC single point with band energies, 3 runs (11 atoms, 50 k-points): from 8 s (bands at 15 k-points) to 19 s (bands at 97 k-points) on 16 vCPUs (AMD EPYC), summing to 37 s.", "BoltzTraP2, band interpolation and Boltzmann transport (11 atoms, 14 bands, 119 irreducible k-points): 9 s on 4 vCPUs (AMD EPYC).", "BoltzTraP2, band interpolation and search for valleys (11 atoms, 14 bands, 119 irreducible k-points): 3 s on 4 vCPUs (AMD EPYC).", "Together these used 11 vCPU-minutes."]}}